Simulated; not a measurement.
{"material": "HfO2 with S on 1.56% of the anion sites, stress-free", "series": ["Fluorite oxides with 1 S on anion sites, in a cell of 32 formula units, stress-free: the host changes", "HfO2 with n S on anion sites, in a cell of 32 formula units, stress-free: the number n changes"], "method": "Plane-wave PAW DFT in our DFT code, with static nuclei, in a neutral periodic cell of 32 formula units, Hf32O63S. Structures were searched with the learned potential PET-MAD, which also proposed the steps, and relaxed on r²SCAN+rVV10's forces at the k-point (¼, ¼, ¼). Values in r²SCAN, PBEsol and LDA are each relaxed again in that functional, on its own lattice, and HSE06's are single points on the r²SCAN+rVV10 structures. Energies, gaps and charges are taken on four k-points that include Γ, after a search for lower electronic states, which also tries spin in the main method, and in the others if the gap is narrow. A gap is between the last filled and the first empty level there, a defect's included. The smooth cutoff is centred at 570 eV, or 510 eV in HSE06. The cell's edges are free and its angles held. The polar phase's long axis is a, its polar and spacer layers alternate along b, and its polar axis is c. Space groups are those of the pure oxides. The starting state was tested for a plateau by relaxing its atoms further, towards 0.001 eV/Å, and then its cell if they moved, and any fall of over 0.5 meV per formula unit was kept. The reversed states and any minimum on a route weren't tested so. Coordinations are Hoppe's effective ones, with their weighted bond lengths. The dopants' and vacancies' sites aren't searched again in the reversed state, so it can differ in energy. Uniform reversal is a climbing elastic band on which the rows of anions along c are held in step, as is the ions' net shift along a and b. The atoms are otherwise free. A barrier is its top over the starting state. That top wasn't tested for a second unstable direction, so a lower way may lie beside it. The polarisation is half the charge that a reversal moves along c, by Berry phases. Those phases, and the images' and the reversed state's energies, are at (¼, ¼, ¼). The steepest slope is the field along c at which the band's own path would run downhill throughout. Nothing is relaxed in a field, so it only estimates the intrinsic coercive field. Real films switch by nuclei and moving walls, at lower fields. The free path holds no atoms, and its barrier depends on the cell's size. It was searched with PET-MAD, on which its way between the saddles rests. The other methods have only the saddle that is highest in the main one.", "known_errors": ["The checks against measurements give mean differences, for r²SCAN+rVV10 unless another method is named. Our marks were set beforehand. A value's is in brackets, and changes between compositions or stresses have to be within 50% of their size, with 80% going the right way.", "The polarisation by the tetragonal route, against spontaneous ones inferred from Y-doped HfO2 films: 12% off on 3 values (mark 20%). This met our marks.", "That polarisation, against √3 times the remanent one of (111) HfO2 films with Ce, Y or Zr: 2.1 times as large on 5 values (mark 20%); the changes are 46% off; 2 of 2 go the right way. This missed our marks. A remanent value counts only the part of a film that is polar and switches.", "The steepest slope of a uniform reversal's energy against its polarisation, on the route where it's least, against the coercive fields along c of (111) HfO2 films with Ce, Y or Zr: 7.7 times as large on 5 values (mark 50%). This missed our marks. Films switch by nuclei and moving walls.", "Barriers have no measured values. Other dopants weren't checked, nor the effects of vacancies or strain.", "VASP's r²SCAN+rVV10 differs by 4% on 22 barriers (of 74 meV per formula unit on average).", "In undoped crystals, on 24 barriers (of 106 meV per formula unit on average), the differences from the RPA are 5% for r²SCAN+rVV10, 7% for r²SCAN, 5% for PBEsol, 9% for LDA and 12% for HSE06.", "The free path is searched twice, the second time harder, and the lower sound one is kept. ", "Our DFT code warns that the Berry phases' mesh is coarse, but 2×2×4 k-points changed 15 polarisations by 0.3% at most.", "Another quasi-random arrangement of the dopants changed 48 uniform barriers by 11% on average, and 37 meV per formula unit at most."], "starting_state": {"r²SCAN+rVV10": {"a_b_c_A": [5.248, 5.037, 5.051], "volume_per_cation_site_A3": 33.38, "by_element": {"Hf": {"coordination": 6.7, "bond_A": 2.137, "bader_charge_e": 2.72}, "O": {"coordination": 3.4, "bond_A": 2.134, "bader_charge_e": -1.36}, "S": {"coordination": 3.2, "bond_A": 2.417, "bader_charge_e": -1.15}}, "mean_anion_shifts_from_fluorite_A": {"tetragonal_along_a": 0.357, "polar_along_c": 0.3, "antipolar_along_c": 0.301}}, "gap_eV": {"r²SCAN+rVV10": 4.06, "HSE06": 5.02}}, "uniform_reversal": {"by the tetragonal structure": {"motion": "The threefold oxygens go back through their fluorite sites, and the same layers end polar.", "barrier_meV_per_formula_unit": {"r²SCAN+rVV10": 100.8, "r²SCAN": 97.6, "PBEsol": 94.2, "LDA": 93.3, "HSE06": 92.9}, "polarisation_uC_per_cm2": {"r²SCAN+rVV10": 55.9, "r²SCAN": 53.8, "PBEsol": 56.3, "LDA": 58.8}, "steepest_slope_as_a_field_there_and_back_MV_per_cm": {"r²SCAN+rVV10": [17.4, 17.3], "r²SCAN": [16.3, 16.4], "PBEsol": [16.7, 16.1], "LDA": [17.5, 17.5]}, "reversed_state's_energy_meV_per_formula_unit": {"r²SCAN+rVV10": 0.1, "r²SCAN": 0.1, "PBEsol": 0.1, "LDA": 0.1}, "r²SCAN+rVV10": {"tetragonal_minimum": "none, so the band may pass by other structures", "anions'_mean_travel_against_the_cations_A": 0.6, "effective_charge_of_an_anion_over_that_travel_e": -1.94, "images": {"charge_switched_uC_per_cm2": [0.0, 14.8, 23.0, 33.0, 45.6, 56.1, 66.4, 78.8, 88.6, 96.9, 104.4, 111.9], "energy_meV_per_formula_unit": [0.0, 10.0, 34.2, 63.1, 85.7, 94.7, 100.8, 94.7, 85.9, 63.8, 34.8, 10.4, 0.1], "largest_force_left_eV_per_A": 0.03}}, "top": {"r²SCAN+rVV10": {"a_b_c_A": [5.219, 5.071, 5.069], "volume_per_cation_site_A3": 33.54, "by_element": {"Hf": {"coordination": 6.3, "bond_A": 2.133, "bader_charge_e": 2.73}, "O": {"coordination": 3.2, "bond_A": 2.131, "bader_charge_e": -1.37}, "S": {"coordination": 3.8, "bond_A": 2.434, "bader_charge_e": -1.16}}, "mean_anion_shifts_from_fluorite_A": {"tetragonal_along_a": 0.286, "polar_along_c": -0.001, "antipolar_along_c": 0.0}}, "gap_eV": {"r²SCAN+rVV10": 4.23, "HSE06": 5.23}}}, "with the layers changing roles": {"motion": "The spacer layers turn polar as the polar ones turn into spacers. Halfway is the Pbcn structure, or the tetragonal one where the antipolar shift vanishes.", "barrier_meV_per_formula_unit": {"r²SCAN+rVV10": 84.2, "r²SCAN": 57.7, "PBEsol": 82.9, "HSE06": 45.1}, "HSE06_along_the_band": {"about": "The r²SCAN+rVV10 top is image 4, where the start is 0. HSE06 was run on each inner image whose r²SCAN+rVV10 energy over the start is positive and exceeds 80% of HSE06's at that top, and its highest counts as its top. Its own path wasn't relaxed.", "energy_by_image_meV_per_formula_unit": {"2": 30.1, "3": 45.1, "4": 42.9, "5": 19.4, "6": -4.8, "7": -3.0, "8": 18.3, "9": 33.9, "10": 36.1, "11": 22.0}}, "polarisation_uC_per_cm2": {"r²SCAN+rVV10": 53.5, "r²SCAN": 51.1, "PBEsol": 53.9, "LDA": 56.7}, "steepest_slope_as_a_field_there_and_back_MV_per_cm": {"r²SCAN+rVV10": [14.3, 13.3], "r²SCAN": [14.9, 17.1], "PBEsol": [13.8, 13.0], "LDA": [17.7, 16.3]}, "reversed_state's_energy_meV_per_formula_unit": {"r²SCAN+rVV10": 23.6, "r²SCAN": 20.1, "PBEsol": 21.1, "LDA": 24.4}, "antipolar_shift_near_halfway_A": {"r²SCAN+rVV10": 0.37, "r²SCAN": 0.37, "PBEsol": 0.37, "LDA": 0.34}, "r²SCAN+rVV10": {"anions'_mean_travel_against_the_cations_A": 0.574, "effective_charge_of_an_anion_over_that_travel_e": -1.94, "images": {"charge_switched_uC_per_cm2": [0.0, 9.8, 21.0, 31.4, 40.7, 49.6, 55.2, 61.8, 67.3, 73.5, 85.1, 96.9, 107.1], "energy_meV_per_formula_unit": [0.0, 15.4, 48.4, 74.5, 84.3, 74.1, 58.9, 59.2, 71.2, 76.7, 63.0, 36.1, 23.6], "largest_force_left_eV_per_A": 0.05}}, "top": {"r²SCAN+rVV10": {"a_b_c_A": [5.497, 5.022, 5.127], "volume_per_cation_site_A3": 35.38, "by_element": {"Hf": {"coordination": 5.8, "bond_A": 2.091, "bader_charge_e": 2.73}, "O": {"coordination": 2.9, "bond_A": 2.09, "bader_charge_e": -1.37}, "S": {"coordination": 3.5, "bond_A": 2.457, "bader_charge_e": -1.19}}, "mean_anion_shifts_from_fluorite_A": {"tetragonal_along_a": 0.468, "polar_along_c": 0.093, "antipolar_along_c": 0.3}}, "gap_eV": {"r²SCAN+rVV10": 4.51, "HSE06": 5.47}}}, "across the cation planes": {"motion": "The threefold oxygens go on through a plane of cations, by the Pbcm structure. That moves charge the opposite way to the other two routes.", "barrier_meV_per_formula_unit": {"r²SCAN+rVV10": 147.7, "r²SCAN": 160.0, "PBEsol": 150.2, "LDA": 147.3, "HSE06": 176.2}, "polarisation_uC_per_cm2": {"r²SCAN+rVV10": 65.3, "r²SCAN": 66.7, "PBEsol": 65.0, "LDA": 64.6}, "steepest_slope_as_a_field_there_and_back_MV_per_cm": {"r²SCAN+rVV10": [16.1, 16.1], "r²SCAN": [16.9, 16.9], "PBEsol": [16.5, 16.5], "LDA": [17.0, 16.9]}, "reversed_state's_energy_meV_per_formula_unit": {"r²SCAN+rVV10": 0.1, "r²SCAN": 0.1, "PBEsol": 0.1, "LDA": 0.1}, "r²SCAN+rVV10": {"anions'_mean_travel_against_the_cations_A": 0.662, "effective_charge_of_an_anion_over_that_travel_e": -2.05, "images": {"charge_switched_uC_per_cm2": [0.0, 8.0, 19.0, 33.3, 49.1, 65.3, 81.4, 97.2, 111.5, 122.6, 130.6], "energy_meV_per_formula_unit": [0.0, 10.3, 42.2, 89.7, 131.4, 147.7, 131.5, 89.9, 42.4, 10.3, 0.1], "largest_force_left_eV_per_A": 0.04}}, "top": {"r²SCAN+rVV10": {"a_b_c_A": [5.28, 4.995, 4.953], "volume_per_cation_site_A3": 32.65, "by_element": {"Hf": {"coordination": 6.1, "bond_A": 2.118, "bader_charge_e": 2.71}, "O": {"coordination": 3.1, "bond_A": 2.104, "bader_charge_e": -1.36}, "S": {"coordination": 3.7, "bond_A": 2.491, "bader_charge_e": -1.19}}, "mean_anion_shifts_from_fluorite_A": {"tetragonal_along_a": 0.37, "polar_along_c": 0.619, "antipolar_along_c": 0.619}}, "gap_eV": {"r²SCAN+rVV10": 4.14, "HSE06": 5.05}}}}, "easiest_uniform_route": {"r²SCAN+rVV10": "with the layers changing roles", "r²SCAN": "with the layers changing roles", "PBEsol": "with the layers changing roles", "LDA": "by the tetragonal structure", "HSE06": "with the layers changing roles"}, "lowest_free_path_found": {"search": "PET-MAD relaxed 14 paths, towards 3 reversed states. The one that was kept, by its r²SCAN+rVV10 top, began as the route across the cation planes, taken by single rows of oxygen. It has 6 high summits in PET-MAD, of which r²SCAN+rVV10 refined 1.", "barrier_meV_per_formula_unit": {"r²SCAN+rVV10": 47.9, "r²SCAN": 48.4, "PBEsol": 44.5, "LDA": 46.8}, "PET-MAD": {"deepest_well_on_the_way_under_both_polar_states_meV_per_formula_unit": 15}, "r²SCAN+rVV10": {"barrier_eV_per_cell": 1.53, "barrier_over_the_lowest_uniform_one": 0.57, "rows_of_oxygen_at_the_top": {"under a fifth of the way": 4, "on their way": 4, "over four fifths of the way": 0}}, "top": {"r²SCAN+rVV10": {"a_b_c_A": [5.249, 5.015, 5.069], "volume_per_cation_site_A3": 33.37, "by_element": {"Hf": {"coordination": 6.6, "bond_A": 2.131, "bader_charge_e": 2.72}, "O": {"coordination": 3.4, "bond_A": 2.126, "bader_charge_e": -1.36}, "S": {"coordination": 3.3, "bond_A": 2.444, "bader_charge_e": -1.17}}, "mean_anion_shifts_from_fluorite_A": {"tetragonal_along_a": 0.345, "polar_along_c": 0.441, "antipolar_along_c": 0.44}}, "gap_eV": {"r²SCAN+rVV10": 4.05, "HSE06": 5.0}}}, "changes": {"from": "HfO2, stress-free", "the barrier to uniform reversal by the tetragonal structure, in meV per formula unit": {"r²SCAN+rVV10": 15.2, "r²SCAN": 13.0, "PBEsol": 14.4, "LDA": 14.4, "HSE06": 12.7, "methods_agree_on_the_sign": "yes"}, "the barrier to uniform reversal with the layers changing roles, in meV per formula unit": {"r²SCAN": -7.8, "HSE06": -6.9, "methods_agree_on_the_sign": "yes"}, "the barrier to uniform reversal across the cation planes, in meV per formula unit": {"r²SCAN+rVV10": -20.0, "r²SCAN": -22.0, "PBEsol": -20.3, "LDA": -18.9, "HSE06": -23.9, "methods_agree_on_the_sign": "yes"}, "the barrier on the lowest free path found, in meV per formula unit": {"r²SCAN+rVV10": -13.0, "r²SCAN": -17.0, "PBEsol": -15.5, "LDA": -12.9, "methods_agree_on_the_sign": "yes"}, "the polarisation that reverses by the tetragonal structure, in μC/cm²": {"r²SCAN+rVV10": 2.0, "r²SCAN": 1.6, "PBEsol": 1.9, "LDA": 1.9, "methods_agree_on_the_sign": "yes"}, "the polarisation that reverses across the cation planes, in μC/cm²": {"r²SCAN+rVV10": -2.9, "r²SCAN": -2.6, "PBEsol": -2.7, "LDA": -2.8, "methods_agree_on_the_sign": "yes"}}, "r²SCAN+rVV10_structure_at_the_top_with_the_layers_changing_roles": {"cell_A": [[10.994, 0.0, 0.0], [0.0, 10.043, 0.0], [0.0, 0.0, 10.254]], "fractional_positions": {"Hf": "0.0166 0.9963 0.0262; 0.0232 0.0063 0.5118; 0.9796 0.2469 0.2634; 0.9694 0.2536 0.7612; 0.0262 0.5063 0.0112; 0.0228 0.5034 0.5112; 0.9766 0.7486 0.2684; 0.9761 0.7459 0.7592; 0.2315 0.0052 0.2612; 0.1970 0.0249 0.7816; 0.2704 0.2520 0.0172; 0.2770 0.2482 0.5153; 0.2292 0.4989 0.2594; 0.2265 0.5094 0.7601; 0.2804 0.7475 0.0110; 0.2667 0.7356 0.4913; 0.5247 0.9989 0.0137; 0.5184 0.9967 0.5213; 0.4800 0.2387 0.2633; 0.4760 0.2525 0.7674; 0.5277 0.4985 0.0184; 0.5210 0.5002 0.5096; 0.4825 0.7449 0.2609; 0.4915 0.7317 0.7597; 0.7261 0.0033 0.2641; 0.7287 0.0022 0.7634; 0.7734 0.2503 0.0173; 0.7711 0.2408 0.5121; 0.7297 0.5011 0.2677; 0.7286 0.5017 0.7626; 0.7765 0.7462 0.0135; 0.7704 0.7481 0.5154", "O": "0.1552 0.1267 0.1197; 0.0922 0.1265 0.3676; 0.1509 0.1390 0.6222; 0.0681 0.1296 0.8802; 0.0756 0.3929 0.1747; 0.1757 0.3951 0.4273; 0.0675 0.4013 0.6778; 0.1743 0.3943 0.9235; 0.1667 0.6203 0.1128; 0.0990 0.6309 0.3687; 0.1548 0.6311 0.6161; 0.0911 0.6286 0.8663; 0.0739 0.8938 0.1844; 0.1733 0.8944 0.4242; 0.0647 0.9023 0.6805; 0.1735 0.8983 0.9393; 0.4028 0.1132 0.1238; 0.3414 0.1189 0.3744; 0.4211 0.1444 0.6123; 0.3279 0.1335 0.8682; 0.3269 0.3519 0.1786; 0.4259 0.3537 0.4212; 0.3206 0.3599 0.6772; 0.4237 0.3567 0.9326; 0.4134 0.6214 0.1161; 0.3482 0.6117 0.3626; 0.4059 0.6194 0.6152; 0.3434 0.6229 0.8644; 0.3220 0.8471 0.1852; 0.4281 0.8459 0.4232; 0.4366 0.8435 0.9371; 0.6541 0.1286 0.1205; 0.5895 0.1199 0.3718; 0.6616 0.1180 0.6161; 0.5787 0.1147 0.8617; 0.5771 0.3888 0.1787; 0.6754 0.3907 0.4278; 0.5720 0.3955 0.6758; 0.6718 0.3852 0.9207; 0.6655 0.6204 0.1182; 0.5935 0.6218 0.3668; 0.6531 0.6268 0.6217; 0.5971 0.6186 0.8732; 0.5786 0.8907 0.1753; 0.6741 0.8898 0.4225; 0.5855 0.8834 0.6737; 0.6789 0.8928 0.9278; 0.9040 0.1239 0.1221; 0.8425 0.1208 0.3696; 0.9061 0.1222 0.6202; 0.8289 0.1329 0.8676; 0.8273 0.3582 0.1774; 0.9257 0.3552 0.4248; 0.8198 0.3534 0.6729; 0.9211 0.3628 0.9249; 0.9157 0.6283 0.1184; 0.8434 0.6234 0.3703; 0.9044 0.6197 0.6183; 0.8413 0.6238 0.8678; 0.8278 0.8592 0.1747; 0.9237 0.8560 0.4303; 0.8234 0.8519 0.6771; 0.9254 0.8562 0.9237", "S": "0.3321 0.8803 0.6723"}}, "run_times": ["tighter r²SCAN+rVV10 relaxations of the phases in our DFT code, 5 runs (96 atoms): 59 to 95 s each on 8 vCPUs (AMD EPYC 9755).", "one route's r²SCAN+rVV10 relaxations and elastic bands in our DFT code, with starts and steps from PET-MAD, 3 runs (96 atoms): 822 to 1,456 s each on 8 vCPUs (AMD EPYC 9755).", "a search for paths with PET-MAD, and its r²SCAN+rVV10 saddles in our DFT code, 2 runs (96 atoms): 1,823 to 1,854 s each on 16 vCPUs (AMD EPYC 9755, Intel Xeon Platinum 8259CL).", "r²SCAN+rVV10 single points in our DFT code, with a search for lower electronic states and Bader charges (96 atoms): 2,200 s on 8 vCPUs (AMD EPYC 9755).", "the phases, bands and saddle relaxed again in r²SCAN, in our DFT code, with steps from PET-MAD (96 atoms): 2,299 s on 8 vCPUs (AMD EPYC 9755).", "tighter r²SCAN relaxations of the phases in our DFT code (96 atoms): 456 s on 8 vCPUs (AMD EPYC 9755).", "r²SCAN single points in our DFT code, with a search for lower electronic states (96 atoms): 1,393 s on 8 vCPUs (AMD EPYC 9755).", "the phases, bands and saddle relaxed again in PBEsol, in our DFT code, with steps from PET-MAD (96 atoms): 1,522 s on 8 vCPUs (AMD EPYC 9755).", "tighter PBEsol relaxations of the phases in our DFT code (96 atoms): 306 s on 8 vCPUs (AMD EPYC 9755).", "PBEsol single points in our DFT code, with a search for lower electronic states (96 atoms): 220 s on 8 vCPUs (AMD EPYC 9755).", "the phases, bands and saddle relaxed again in LDA, in our DFT code, with steps from PET-MAD (96 atoms): 2,040 s on 8 vCPUs (AMD EPYC 9755).", "tighter LDA relaxations of the phases in our DFT code (96 atoms): 222 s on 8 vCPUs (AMD EPYC 9755).", "LDA single points in our DFT code, with a search for lower electronic states (96 atoms): 271 s on 8 vCPUs (AMD EPYC 9755).", "HSE06 single points in our DFT code, with a search for lower electronic states, 2 runs (96 atoms): 80 to 91 s each on one H100.", "r²SCAN+rVV10 single points in our DFT code, with a search for lower electronic states and Berry phases (96 atoms): 2,979 s on 8 vCPUs (AMD EPYC 9755).", "r²SCAN single points in our DFT code, with a search for lower electronic states and Berry phases (96 atoms): 2,680 s on 8 vCPUs (AMD EPYC 9755).", "PBEsol single points in our DFT code, with a search for lower electronic states and Berry phases (96 atoms): 824 s on 8 vCPUs (AMD EPYC 9755).", "LDA single points in our DFT code, with a search for lower electronic states and Berry phases (96 atoms): 827 s on 8 vCPUs (AMD EPYC 9755)."]}